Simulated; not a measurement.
{"formula": "Nb2PtAl3", "space_group": "P6_3/mmc", "property": "optical response and colour of a metal", "method": {"name": "r²SCAN", "program": "dft", "known_error": "In our tests on 21 metals, its reflectance near 633 nm missed the measured one by 4 percentage points in the median, but by 19 to 28 in copper, TiN and AuAl₂, and in an earlier test by 38 in VN."}, "notes": ["The spectrum is that of independent particles, without local fields or spin–orbit coupling. The free electrons' damping isn't calculated, but taken as 0.1 eV. The transitions between bands are smeared by 0.1 eV, and their lifetimes, which would smooth peaks and dips, are left out.", "A reflectance is a flat surface's at normal incidence, and the colour is that of its mirror reflection in daylight. They and ε are means over polarisations. The film is free-standing and has that mean ε, and the sunlight is AM1.5G. The sphere is far smaller than the wavelength, and a value for a range is a mean over photon energy.", "The lowest plasmon is taken as the first energy at which ε₁ rises through zero with an ε₂ under 2, or under 5 if that zero is sharp. The strongest peak of energy loss can lie far higher. Over 8 eV ε₁ often grazes zero, so the plasmon can be many eV wide, and another zero could have counted. Its energy hasn't been tested against measurement."], "values": {"unscreened_plasma_energy_of_free_electrons_eV": 3.02, "least_unscreened_plasma_energy_over_polarisations_eV": 2.3, "polarisation_of_plasmon_and_onset": "along c", "lowest_plasmon_eV": 20.08, "interband_onset_eV": null, "reflectance_percent": {"450 nm": 52, "550 nm": 50, "633 nm": 51, "650 nm": 51}, "permittivity_at_633_nm": {"ε1": 4.3, "ε2": 20}, "interband_ε2": {"0.5 eV": 67, "0.75 eV": 50, "1 eV": 41, "1.25 eV": 37, "1.5 eV": 25, "2 eV": 20, "3 eV": 15, "5 eV": 8.7}, "colour_CIELAB": {"L*": 77, "a*": 0, "b*": -1, "C*": 1}, "sunlight_absorbed_by_an_opaque_piece_percent": 43, "daylight_through_a_10_nm_film_percent": 22, "width_of_hyperbolic_range_eV": 0.0, "absorption_of_a_small_sphere_in_water_um2_per_um3": {"400 to 700 nm": 13, "700 to 1350 nm": 4.8}, "mean_interband_ε2_from_800_to_2500_nm": 43}, "structure": {"cell": {"a": 5.202, "c": 7.986}, "sites": [["Nb", "4f", "1/3", "2/3", 0.0728], ["Pt", "2a", 0, 0, 0], ["Al", "6h", 0.8291, 0.6582, 0.25]], "relaxed_in": "r²SCAN", "starting_structure": "a calculated one from the Open Quantum Materials Database"}, "ground_state": {"method": "r²SCAN", "program": "dft", "energy_above_hull_meV_per_atom": 0, "magnetic_order": "none"}, "notes_on_the_results": {"notes": ["The free electrons' plasma energy is 3.02 eV (2.3 across c and 4.1 along c). The plasmon is given for light polarised along c, where the crystal conducts best. That polarisation's ε₁ first rises through zero at 1.71 eV, but with an ε₂ of 22 that is too damped to count as a plasmon. The lowest zero that is sharp, or has little loss, is the plasmon at 20.08 eV.", "Up to 8 eV, the mean ε₂ of the transitions between bands has a local peak of 67 at 0.5 eV. For light polarised along c, the ε₂ of the transitions between bands is already over 1 at 0.3 eV, the lowest energy that is looked at, so no onset is given. A clear window, in which it stays under 1 just above the plasmon, is looked for only where the plasmon lies under 5 eV.", "The absorption of a small sphere of it in water has no strong, clear peak between 0.5 and 5 eV, but rises to 48 μm² per μm³ by 5 eV. The sphere's plasmon needs ε₁ near −3.5 and a small ε₂.", "From 4.27 eV to 6.41 eV, ε₁ is negative for one polarisation and positive for another, and that is the widest of several such stretches. But to count as hyperbolic it has to be larger in size than ε₂ in both, and no such range is 0.05 eV wide. Within that stretch it comes nearest at 5.16 eV, where ε is 2.4 + 8.3i across c and −2.8 + 9.4i along c."]}, "run_times": {"this_property": ["r²SCAN single point with independent-particle optics (12 atoms, 486 k-points, 87 empty bands): 17 min on 4 vCPUs (AMD EPYC)."]}}